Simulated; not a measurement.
{"material": "amorphous SiO₂/largely crystalline HfO₂ with an oxide layer of Nb", "family": "dipole layers between amorphous silica and largely crystalline hafnia", "design": {"dopant": "Nb", "codopant": null, "share": 50}, "added_cations_1e14_per_cm2": {"Nb": 7.26}, "method": "Learned potentials made this structure. NEP89 quenched the two films, and PET-MAD relaxed them, and then, with every mass set to 25 u, melted the middle of the stack at 5000 K, held it at 3200 K for 4.5 ps, cooled it to 1400 K in 9 ps and then to 100 K, and relaxed it. r²SCAN at 500 eV (PAW, Γ point, dipole correction) then relaxed it for up to 12 steps, towards 0.12 eV/Å. Atoms tagged 0 stayed where the potentials put them, and those tagged 2 moved as one body. The undoped stacks' and crystalline oxides' values were calculated beforehand in the DFT code, with the same PAW files. A threshold shift is the vacuum step of a blank, which is the same stack with a layer of HfO₂, less this stack's.", "check_against_measurements": "This method missed its check: for six elements, differences between mean shifts were 0.32 V off, where 0.25 was allowed and predicting no change gives 0.44. That supports a large change's direction, and not its size. The other quantities are unchecked. No measured shift was compared for Nb.", "limits": "There is no silicon channel, gate metal or fixed charge, and the layer was put at the interface by hand. The potentials have no explicit long-range electrostatics. PET-MAD's energies favour large dipoles more than r²SCAN's do, so it probably exaggerates differences between layers. The slab's free faces can set its gap. The melt's height is fixed by an assumed volume for each oxide, which the added thickness mostly repeats.", "note": "This is one small glass. Its step scatters from glass to glass by 0.6 to 1.2 V, depending on the layer, so only the mean of many is a prediction. A state's shares are as the DFT code divides it among the atoms, and another division would give other shares.", "zero_of_the_shifts": "The blank only adds HfO₂ to HfO₂, which should shift nothing, yet its vacuum step lies 0.26 ± 0.05 V from that of the stack with no layer, for an unknown cause. So the zero of these shifts is unsure by about that much, and those from the blank were mostly more negative than the measured ones. This layer's mean shift is negative from the blank and positive from the stack with no layer, so the calculation doesn't show which way it moves a threshold.", "threshold_shift_of_all_cells_V": {"mean": -0.194, "standard_error": 0.054, "cells": 128, "mean_from_the_stack_with_no_layer": 0.071}, "r2SCAN": {"vacuum_step_hafnia_less_silica_eV": -1.728, "slab_gap_eV": 3.219, "highest_filled_state_shares": {"O": 0.95, "Si": 0.01, "Hf": 0.0, "Nb": 0.03}, "lowest_empty_state_shares": {"O": 0.31, "Si": 0.0, "Hf": 0.03, "Nb": 0.65}, "threshold_shift_V": 0.432, "largest_force_left_eV_per_angstrom": 0.079, "dopants": {"Nb": {"effective_coordination_number": 4.43, "oxygen_bond_angstrom": 1.909, "share_of_its_oxygens_on_Si": 0.35, "share_of_its_oxygens_on_Hf": 0.56}}, "Si_O_Si_bridges": 41, "oxygens_on_one_Si": 14, "O_O_bonds": 0}, "structure_from_the_learned_potentials": {"cell_angstrom": [10.5, 10.5, 30.0], "elements": "O O Si O O O O Si O O O Si O O O Si O Si Si O O O O O O O Si O Si Si O O O Si O O Si O Si O Si O O O O Si O O Si O Si O O O O Si O O Si O O Si Si O O Si Si O Si Si O O O O Hf O O O O O O O O O Hf Hf O Hf Hf O O Hf O Hf O O O Hf O Hf Hf O O O O O O Hf Hf O O O Hf Hf O O Hf O Hf O O Hf O O O Hf O O O O Hf Hf O Hf O O O Hf O O O O Hf Hf O O Nb Nb O O O O Nb Nb O Nb Nb O O O O O Nb O O O O O Nb O O O", "tags": "1000100110000110010010110010011010101111100110011111001110000100111100112212111222122212111221121121212122212211121212112222122111122211211121211111111111111111111111111111", "positions_angstrom": [[6.27, 9.051, 9.942], [10.329, 9.98, 5.549], [3.38, 1.358, 6.252], [6.757, 5.049, 8.446], [0.908, 9.3, 9.914], [6.169, 8.656, 5.748], [4.841, 9.188, 7.931], [10.236, 6.123, 15.488], [4.945, 7.793, 12.086], [3.032, 5.545, 5.323], [8.821, 7.913, 5.624], [7.364, 7.682, 6.292], [7.902, 3.769, 6.476], [8.251, 7.558, 10.622], [3.103, 2.015, 10.317], [0.332, 0.782, 6.367], [10.494, 8.426, 7.657], [4.227, 2.083, 9.21], [10.331, 9.633, 8.746], [9.469, 2.91, 8.473], [9.2, 4.175, 10.743], [4.723, 3.605, 9.073], [4.788, 5.888, 10.299], [5.363, 0.942, 9.48], [10.488, 4.592, 6.768], [1.016, 7.548, 5.358], [10.263, 3.469, 9.772], [3.54, 8.05, 5.986], [9.413, 3.357, 6.912], [3.94, 6.656, 11.465], [0.295, 3.709, 13.572], [0.295, 0.471, 7.97], [0.517, 2.272, 10.584], [10.304, 8.426, 6.027], [2.665, 7.351, 10.716], [1.853, 0.997, 5.931], [2.256, 8.921, 10.736], [2.693, 8.988, 17.093], [0.591, 9.376, 13.173], [6.603, 4.196, 10.94], [1.955, 2.431, 11.342], [9.912, 2.078, 6.045], [6.963, 6.157, 5.988], [4.395, 0.826, 15.288], [0.83, 4.587, 9.233], [3.625, 4.202, 6.09], [1.872, 6.428, 7.489], [0.889, 9.335, 14.744], [7.682, 8.49, 9.377], [3.578, 9.676, 10.171], [5.731, 4.713, 9.693], [10.07, 8.247, 12.54], [3.558, 1.579, 7.859], [3.666, 2.724, 5.4], [7.452, 2.19, 18.818], [4.982, 9.858, 9.39], [1.935, 9.327, 12.279], [4.324, 0.111, 5.785], [2.386, 6.914, 6.005], [5.187, 4.408, 6.457], [7.48, 7.823, 7.891], [8.514, 8.227, 12.104], [4.714, 9.126, 6.329], [2.556, 3.998, 7.313], [7.805, 9.736, 11.986], [9.312, 3.71, 14.148], [7.947, 3.727, 11.658], [2.085, 4.003, 11.713], [6.7, 4.818, 6.834], [1.29, 4.928, 7.725], [8.217, 4.363, 13.135], [8.796, 9.682, 9.232], [6.389, 5.749, 24.612], [1.139, 8.503, 22.852], [2.104, 7.102, 17.592], [1.131, 5.776, 22.66], [2.759, 1.717, 20.204], [6.429, 9.812, 20.911], [6.784, 7.55, 17.182], [4.643, 8.505, 22.84], [4.642, 0.53, 22.655], [6.39, 0.499, 24.608], [6.246, 4.504, 16.658], [2.887, 5.751, 24.606], [9.892, 9.623, 23.149], [8.137, 1.786, 24.245], [0.796, 4.091, 18.954], [8.138, 7.035, 24.242], [1.135, 5.41, 20.524], [9.189, 7.315, 15.57], [0.478, 10.398, 18.799], [4.639, 1.788, 24.239], [4.638, 3.254, 22.849], [4.585, 5.706, 20.479], [2.512, 6.54, 19.422], [9.889, 8.188, 24.677], [2.997, 3.508, 14.435], [7.725, 1.06, 20.627], [6.387, 8.19, 24.664], [5.387, 6.133, 17.388], [4.639, 7.04, 24.233], [9.643, 1.771, 20.614], [6.387, 2.94, 24.673], [0.312, 8.15, 17.716], [1.135, 3.251, 22.849], [9.886, 5.746, 24.612], [8.145, 8.5, 22.852], [3.759, 0.319, 17.032], [9.884, 4.37, 23.142], [9.886, 2.938, 24.67], [8.56, 4.867, 18.646], [10.112, 9.669, 21.082], [0.786, 9.921, 16.682], [2.886, 4.371, 23.142], [9.824, 4.583, 21.09], [2.892, 8.19, 24.663], [6.413, 8.924, 18.958], [9.892, 0.498, 24.621], [0.838, 0.819, 20.527], [7.408, 10.309, 14.357], [2.886, 2.939, 24.669], [2.892, 9.622, 23.138], [8.145, 0.524, 22.664], [4.64, 5.775, 22.656], [5.2, 7.229, 19.254], [1.137, 1.786, 24.241], [2.893, 0.498, 24.606], [2.953, 4.623, 21.062], [9.368, 4.653, 15.534], [5.814, 1.845, 20.672], [8.345, 5.843, 20.505], [6.389, 4.371, 23.143], [8.135, 3.247, 22.849], [1.136, 7.037, 24.241], [7.947, 7.695, 19.693], [0.915, 6.119, 14.396], [8.136, 5.774, 22.66], [9.778, 8.711, 19.389], [6.876, 2.031, 16.431], [6.466, 5.072, 20.948], [1.134, 0.528, 22.66], [10.291, 6.91, 20.201], [6.396, 9.623, 23.138], [7.623, 8.617, 15.644], [4.492, 2.111, 17.783], [4.917, 0.041, 12.793], [9.964, 4.122, 17.716], [8.451, 0.822, 13.146], [8.836, 2.19, 14.453], [7.957, 2.095, 11.846], [5.272, 2.73, 13.091], [3.392, 5.893, 12.781], [4.247, 0.678, 20.544], [2.044, 4.691, 13.493], [9.62, 2.36, 17.274], [4.036, 1.669, 13.627], [5.916, 9.022, 13.11], [9.177, 10.113, 16.402], [5.666, 8.485, 14.834], [2.965, 9.838, 21.091], [4.989, 4.623, 18.825], [8.206, 10.249, 19.065], [5.973, 3.115, 17.899], [6.688, 10.002, 17.128], [10.201, 0.258, 12.905], [4.674, 10.193, 18.91], [2.323, 1.565, 12.659], [0.546, 5.726, 16.906], [8.063, 0.96, 17.281], [7.602, 7.733, 13.36], [3.638, 6.338, 16.622], [1.975, 0.98, 16.766]]}, "structure_after_r2SCAN": {"cell_angstrom": [10.5, 10.5, 30.0], "elements": "O O Si O O O O Si O O O Si O O O Si O Si Si O O O O O O O Si O Si Si O O O Si O O Si O Si O Si O O O O Si O O Si O Si O O O O Si O O Si O O Si Si O O Si Si O Si Si O O O O Hf O O O O O O O O O Hf Hf O Hf Hf O O Hf O Hf O O O Hf O Hf Hf O O O O O O Hf Hf O O O Hf Hf O O Hf O Hf O O Hf O O O Hf O O O O Hf Hf O Hf O O O Hf O O O O Hf Hf O O Nb Nb O O O O Nb Nb O Nb Nb O O O O O Nb O O O O O Nb O O O", "tags": "1000100110000110010010110010011010101111100110011111001110000100111100112212111222122212111221121121212122212211121212112222122111122211211121211111111111111111111111111111", "positions_angstrom": [[6.27, 9.055, 9.941], [10.329, 9.98, 5.549], [3.38, 1.358, 6.252], [6.757, 5.049, 8.446], [0.904, 9.3, 9.915], [6.169, 8.656, 5.748], [4.841, 9.188, 7.931], [10.228, 6.106, 15.483], [4.931, 7.82, 12.049], [3.032, 5.545, 5.323], [8.821, 7.913, 5.624], [7.364, 7.682, 6.292], [7.902, 3.769, 6.476], [8.234, 7.545, 10.618], [3.095, 2.024, 10.311], [0.332, 0.782, 6.367], [10.494, 8.426, 7.657], [4.224, 2.084, 9.209], [10.331, 9.633, 8.746], [9.469, 2.91, 8.473], [9.2, 4.187, 10.74], [4.723, 3.605, 9.073], [4.794, 5.9, 10.282], [5.358, 0.943, 9.484], [10.488, 4.592, 6.768], [1.016, 7.548, 5.358], [10.261, 3.477, 9.767], [3.54, 8.05, 5.986], [9.413, 3.357, 6.912], [3.943, 6.666, 11.441], [0.303, 3.718, 13.542], [0.295, 0.471, 7.97], [0.506, 2.276, 10.58], [10.304, 8.426, 6.027], [2.659, 7.343, 10.692], [1.853, 0.997, 5.931], [2.255, 8.913, 10.725], [2.662, 9.014, 17.055], [0.578, 9.369, 13.149], [6.601, 4.212, 10.94], [1.945, 2.433, 11.335], [9.912, 2.078, 6.045], [6.963, 6.157, 5.988], [4.386, 0.847, 15.256], [0.831, 4.589, 9.233], [3.625, 4.202, 6.09], [1.872, 6.428, 7.489], [0.852, 9.343, 14.723], [7.678, 8.488, 9.373], [3.573, 9.677, 10.166], [5.73, 4.716, 9.687], [10.054, 8.234, 12.531], [3.558, 1.579, 7.859], [3.666, 2.724, 5.4], [7.385, 2.148, 18.758], [4.979, 9.859, 9.388], [1.934, 9.298, 12.275], [4.324, 0.111, 5.785], [2.386, 6.914, 6.005], [5.187, 4.408, 6.457], [7.48, 7.823, 7.891], [8.498, 8.217, 12.097], [4.714, 9.126, 6.329], [2.556, 3.998, 7.313], [7.806, 9.729, 11.96], [9.326, 3.693, 14.124], [7.944, 3.734, 11.648], [2.087, 4.003, 11.705], [6.7, 4.818, 6.834], [1.29, 4.928, 7.725], [8.218, 4.355, 13.13], [8.795, 9.678, 9.233], [6.346, 5.746, 24.569], [1.096, 8.5, 22.809], [2.076, 7.119, 17.539], [1.088, 5.772, 22.617], [2.727, 1.73, 20.188], [6.402, 9.794, 20.869], [6.762, 7.544, 17.121], [4.6, 8.502, 22.797], [4.599, 0.527, 22.612], [6.346, 0.496, 24.565], [6.17, 4.497, 16.563], [2.844, 5.748, 24.563], [9.849, 9.62, 23.106], [8.094, 1.783, 24.202], [0.751, 4.062, 18.929], [8.095, 7.032, 24.199], [1.095, 5.412, 20.472], [9.17, 7.289, 15.541], [0.454, 10.408, 18.764], [4.596, 1.785, 24.196], [4.595, 3.251, 22.806], [4.546, 5.703, 20.418], [2.471, 6.538, 19.36], [9.846, 8.185, 24.634], [2.989, 3.513, 14.419], [7.703, 1.034, 20.582], [6.344, 8.187, 24.621], [5.363, 6.135, 17.327], [4.596, 7.037, 24.19], [9.61, 1.769, 20.57], [6.344, 2.937, 24.63], [0.289, 8.163, 17.681], [1.092, 3.248, 22.806], [9.843, 5.743, 24.569], [8.102, 8.497, 22.809], [3.731, 0.334, 16.987], [9.841, 4.367, 23.099], [9.843, 2.935, 24.627], [8.511, 4.826, 18.606], [10.06, 9.671, 21.037], [0.758, 9.947, 16.663], [2.842, 4.368, 23.099], [9.786, 4.588, 21.047], [2.849, 8.187, 24.62], [6.373, 8.919, 18.907], [9.849, 0.494, 24.578], [0.804, 0.815, 20.491], [7.42, 10.32, 14.332], [2.843, 2.936, 24.626], [2.849, 9.619, 23.095], [8.102, 0.521, 22.621], [4.597, 5.772, 22.614], [5.156, 7.237, 19.198], [1.094, 1.783, 24.198], [2.85, 0.495, 24.563], [2.913, 4.638, 21.018], [9.378, 4.623, 15.518], [5.789, 1.827, 20.655], [8.308, 5.833, 20.453], [6.346, 4.368, 23.1], [8.092, 3.244, 22.806], [1.093, 7.034, 24.198], [7.91, 7.683, 19.633], [0.93, 6.119, 14.417], [8.093, 5.771, 22.617], [9.739, 8.704, 19.346], [6.841, 2.028, 16.366], [6.426, 5.072, 20.91], [1.091, 0.525, 22.617], [10.246, 6.916, 20.177], [6.352, 9.62, 23.095], [7.611, 8.603, 15.588], [4.453, 2.127, 17.752], [4.907, 0.07, 12.775], [9.932, 4.088, 17.682], [8.458, 0.818, 13.102], [8.867, 2.168, 14.425], [7.947, 2.1, 11.821], [5.253, 2.755, 13.056], [3.408, 5.893, 12.757], [4.214, 0.683, 20.507], [2.053, 4.706, 13.476], [9.582, 2.322, 17.25], [4.018, 1.704, 13.606], [5.895, 9.053, 13.075], [9.142, 10.08, 16.386], [5.636, 8.529, 14.797], [2.922, 9.842, 21.046], [4.986, 4.63, 18.774], [8.177, 10.238, 19.012], [5.94, 3.121, 17.826], [6.637, 10.0, 17.083], [10.203, 0.253, 12.851], [4.641, 10.193, 18.872], [2.305, 1.552, 12.643], [0.508, 5.733, 16.918], [8.019, 0.948, 17.229], [7.591, 7.743, 13.364], [3.618, 6.367, 16.578], [1.954, 1.004, 16.716]]}, "run_times": ["melt and quench of 2 cells with the learned potential PET-MAD, 64 runs (172 atoms): 2,460 to 5,323 s each on 4 vCPUs (AMD EPYC, Intel Xeon).", "r²SCAN relaxation, 128 runs (172 atoms): 103 to 619 s each on 16 vCPUs (AMD EPYC, Intel Xeon).", "HSE06 single point, 4 runs (172 atoms): 422 to 573 s each on 16 vCPUs (AMD EPYC)."]}